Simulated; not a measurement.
{"reaction": "InMe2(NEtMe) → InMe(NEtMe) + Me", "what": "Loss of Me from (ethylmethylamido)dimethylindium as a radical, in the gas", "ligands": {"Me": "methyl", "NEtMe": "ethylmethylamido"}, "about": "Each species is calculated as one uncharged molecule in vacuum, in its lowest form found, whatever its form in a real solid, liquid or vapour. Molecules are chosen to fill series, and some have never been made.", "series": ["Loss of Me from MMe2(NEtMe) as a radical, in the gas", "Loss of X from In(NEtMe)X2 as a radical, in the gas", "Loss of Me from InMe2Z as a radical, in the gas"], "method": {"program": "The DFT code, in Gaussian basis sets, with all electrons and scalar relativity (X2C).", "structures": "Shapes, conformers and spins were searched with the learned potential OrbMol-v2. The lowest few of each spin were then relaxed in PBE0-D3(BJ), which also gave the harmonic vibrations. That used x2c-TZVPPall on C and H, and the energies' basis on other atoms.", "energies": "Single points on those structures, each with a search for lower electronic states, in x2c-TZVPPall (quadruple zeta from K on) with added diffuse functions, and with no counterpoise correction. Open shells are unrestricted, and so is a singlet where that lowers it. Each species has the spin that is lowest in ωB97M-V, which is the main method. ωB97M(2) is a double hybrid.", "CCSD(T)": "On restricted Hartree–Fock orbitals, in x2c-TZVPPall, plus MP2's change on going to x2c-QZVPPall with added diffuse functions. Hf to Hg instead have cc-pwCVTZ-PP and cc-pwCVQZ-PP, with core potentials. The valence is correlated, with any shells just under it, and the rest is frozen. It isn't extrapolated to a complete basis.", "thermal_terms": "An ideal gas at 1 bar, of rigid rotors with PBE0-D3(BJ)'s unscaled harmonic vibrations. The entropy of modes under about 100 cm⁻¹ is damped by Grimme's formula. Only one conformer counts, so entropies and free energies of floppy molecules are rough. All the methods share these terms, and the spin–orbit shift.", "charges_and_bond_orders": "Intrinsic charges and spin populations come from the DFT code's own form of intrinsic atomic orbitals, and bond orders are Wiberg–Mayer indices in similar orbitals.", "spin_orbit_coupling": "Its shift is that of self-consistent two-component PBE0, in a triple-zeta basis with spin–orbit core potentials on heavy atoms. A light degenerate radical has its first-order lowering instead, and a free F, Cl or Br atom has its hydride's shift plus that lowering (an atom's from the DFT code's built-in PBE atom)."}, "check_against_measurements": "This reaction counts as unchecked, as the check had too few cases like it. On 36 measured main-group bond enthalpies (nearly all to H, halogens or alkyls, and none of them to Ga or In), ωB97M-V is off by a mean of 10 kJ/mol (3.1%), and passes the marks that were set beforehand.", "check_of_the_search": "Of 139 random reactions that were searched again, with 2.5 times the effort and other random starts, 0 of 263 species and 2 of 32 saddles came out over 4 kJ/mol lower. The largest fall in a barrier was 41 kJ/mol (13%). The reaction enthalpies moved by a mean of 0.1 kJ/mol (0.04%). That leaves out 1 whose repeat hadn't ended.", "products_less_reactants": {"enthalpy_at_298_K_kJ_per_mol": {"ωB97M-V": 270.6, "PBE0-D3(BJ)": 256.5, "r²SCAN-D4": 236.6, "ωB97M(2)": 270.3, "CCSD(T)": 266.0}, "agreement": "The 5 values agree on its sign. They span 34 kJ/mol, or 13% of ωB97M-V's.", "its_parts_kJ_per_mol": {"ωB97M-V electronic energy": 284.7, "spin–orbit shift": 0.1, "PBE0-D3(BJ) zero-point energy": -17.6, "heating to 298 K": 3.4}, "PBE0-D3(BJ)_entropy_at_298_K_J_per_mol_K": 144, "ωB97M-V_Gibbs_energy_at_1_bar_kJ_per_mol": {"298 K": 228, "500 K": 196, "700 K": 165}, "D3(BJ)_dispersion's_part_of_PBE0's_value_kJ_per_mol": 5.8}, "the_broken_bond_in_PBE0-D3(BJ)": {"ligand": "Me", "distances_Å": {"In–C": 2.149}, "bond_order": 0.86, "relaxed_force_constant_N_per_m": 194, "ligand's_intrinsic_charge_e": -0.31, "ligand's_Bader_charge_e": -0.38, "electronic_energy_to_part_the_unrelaxed_fragments_kJ_per_mol": 308, "their_relaxation_afterwards_kJ_per_mol": {"the rest": -4, "the ligand": -33}}, "ceilings_on_the_rate": {"method": "A rough ceiling, as no path was searched: the equilibrium constant, times the rate at which the two products would rejoin if every collision of hard spheres 5 Å across did so, and at most kT/h. A barrier to rejoining, a change of spin or the need to line up makes the real rate lower, perhaps by powers of ten. It's the forward rate alone, in the high-pressure limit, so a small molecule at a reactor's pressure can be far slower, and a surface far faster. The rates aren't checked against measurements, and an error of 10 kJ/mol changes one 8-fold at 300 °C. The methods share their entropies, whose error can be tenfold too, and isn't in the spread.", "200 °C": {"log10_of_the_rate_per_s": {"ωB97M-V": -12.1, "PBE0-D3(BJ)": -10.5, "r²SCAN-D4": -8.4, "ωB97M(2)": -12.1, "CCSD(T)": -11.6}, "spread_across_methods_in_powers_of_ten": 3.8, "in_ωB97M-V": {"set_by": "the products' parting", "ΔH_kJ_per_mol": 270, "log10_of_the_prefactor_of_exp(−ΔH/RT)_per_s": 17.7}}, "300 °C": {"log10_of_the_rate_per_s": {"ωB97M-V": -6.9, "PBE0-D3(BJ)": -5.6, "r²SCAN-D4": -3.8, "ωB97M(2)": -6.8, "CCSD(T)": -6.4}, "spread_across_methods_in_powers_of_ten": 3.1, "in_ωB97M-V": {"set_by": "the products' parting", "ΔH_kJ_per_mol": 270, "log10_of_the_prefactor_of_exp(−ΔH/RT)_per_s": 17.7}}, "400 °C": {"log10_of_the_rate_per_s": {"ωB97M-V": -3.2, "PBE0-D3(BJ)": -2.1, "r²SCAN-D4": -0.5, "ωB97M(2)": -3.1, "CCSD(T)": -2.8}, "spread_across_methods_in_powers_of_ten": 2.6, "in_ωB97M-V": {"set_by": "the products' parting", "ΔH_kJ_per_mol": 269, "log10_of_the_prefactor_of_exp(−ΔH/RT)_per_s": 17.7}}}, "species": [{"species": "InMe2(NEtMe)", "name": "(ethylmethylamido)dimethylindium", "formula": "C5H14InN", "spin": "singlet", "starts_relaxed": {"by the learned potential": 32, "by DFT, until clearly higher": 2}, "in_PBE0-D3(BJ)": {"bonds_to_the_centre": [{"ligand": "Me", "count": 2, "distances_Å": {"In–C": 2.149}, "bond_order": 0.86, "relaxed_force_constant_N_per_m": 194, "ligand's_intrinsic_charge_e": -0.31}, {"ligand": "NEtMe", "count": 1, "distances_Å": {"In–N": 2.036}, "bond_order": 0.92, "relaxed_force_constant_N_per_m": 271, "ligand's_intrinsic_charge_e": -0.36}], "angles_degrees": {"C–In–C": [134], "C–In–N": [113]}, "centre's_charge_e": {"intrinsic": 0.97, "Bader": 1.32}, "dipole_moment_D": 0.77, "highest_filled_level_eV": -5.63, "orbital_gap_eV": 5.05, "zero_point_energy_kJ_per_mol": 473.7, "entropy_at_298_K_J_per_mol_K": 466, "strongest_harmonic_infrared_bands_[cm⁻¹,km/mol]": [[734, 70], [1033, 85], [1246, 53], [2950, 87], [2958, 149]], "atoms_Å": "In 0.000 0.000 0.000; C 0.039 -2.126 0.309; H -0.848 -2.470 0.839; H 0.092 -2.637 -0.653; H 0.923 -2.399 0.887; C -1.434 1.543 0.426; H -1.718 2.048 -0.499; H -0.992 2.284 1.093; H -2.330 1.138 0.894; C 4.023 0.006 -0.407; C 2.783 -0.155 -1.279; N 1.677 0.697 -0.919; C 1.888 2.086 -1.228; H 4.817 -0.670 -0.733; H 4.416 1.023 -0.451; H 3.787 -0.218 0.636; H 2.456 -1.199 -1.229; H 3.066 0.025 -2.330; H 2.710 2.541 -0.657; H 2.123 2.232 -2.294; H 0.990 2.669 -1.010"}}, {"species": "InMe(NEtMe)", "name": "(ethylmethylamido)(methyl)indium", "formula": "C4H11InN", "spin": "doublet", "⟨S²⟩_in_ωB97M-V": 0.755, "starts_relaxed": {"by the learned potential": 32, "by DFT, until clearly higher": 3}, "in_PBE0-D3(BJ)": {"bonds_to_the_centre": [{"ligand": "Me", "count": 1, "distances_Å": {"In–C": 2.205}, "bond_order": 0.89, "relaxed_force_constant_N_per_m": 140, "ligand's_intrinsic_charge_e": -0.27}, {"ligand": "NEtMe", "count": 1, "distances_Å": {"In–N": 2.057}, "bond_order": 0.96, "relaxed_force_constant_N_per_m": 246, "ligand's_intrinsic_charge_e": -0.32}], "angles_degrees": {"C–In–N": [112]}, "centre's_charge_e": {"intrinsic": 0.59, "Bader": 0.88}, "centre's_intrinsic_spin_population": 0.72, "dipole_moment_D": 0.19, "highest_filled_level_eV": -5.28, "orbital_gap_eV": 2.77, "zero_point_energy_kJ_per_mol": 377.9, "entropy_at_298_K_J_per_mol_K": 416, "strongest_harmonic_infrared_bands_[cm⁻¹,km/mol]": [[1071, 65], [1194, 47], [1263, 56], [2936, 95], [2951, 250]], "atoms_Å": "In 0.000 0.000 0.000; C 2.022 0.332 0.813; H 2.592 -0.590 0.688; H 2.512 1.149 0.289; H 1.925 0.569 1.873; C -3.005 -1.322 -0.397; C -2.282 -2.045 0.717; N -0.960 -1.541 0.968; C -0.303 -2.250 2.035; H -2.460 -1.406 -1.341; H -4.001 -1.742 -0.547; H -3.120 -0.259 -0.167; H -2.889 -1.981 1.636; H -2.234 -3.120 0.472; H 0.700 -1.855 2.214; H -0.860 -2.174 2.982; H -0.198 -3.323 1.812"}}, {"species": "Me", "name": "methyl radical", "formula": "CH3", "smiles": "[CH3]", "spin": "doublet", "⟨S²⟩_in_ωB97M-V": 0.753}], "run_times": ["search over shapes, conformers and spins, with the learned potential OrbMol-v2, 3 runs (4 to 21 atoms): 14 to 162 s each on 4 vCPUs (AMD EPYC).", "PBE0-D3(BJ) relaxations and vibrations, in the DFT code, 2 runs (17 to 21 atoms): 305 to 364 s each on 8 vCPUs (AMD EPYC).", "single points in four functionals, with PBE0's charges and bond orders, in the DFT code, 2 runs (17 to 21 atoms): 95 to 138 s each on 8 vCPUs (AMD EPYC).", "PBE0-D3(BJ) relaxations and vibrations, in the DFT code (4 atoms): 14 s on 4 vCPUs (Intel Xeon).", "single points in four functionals, with PBE0's charges and bond orders, in the DFT code (4 atoms): 15 s on 4 vCPUs (AMD EPYC).", "PBE0 single points without and with spin–orbit coupling, in the DFT code (21 atoms): 17 s on 8 vCPUs (AMD EPYC).", "CCSD(T) in a triple-zeta basis, and MP2 in a quadruple-zeta one, in the DFT code (21 atoms): 330 s on 32 vCPUs (AMD EPYC).", "PBE0 single points without and with spin–orbit coupling, in the DFT code, 2 runs (4 to 17 atoms): 3 to 96 s each on 4 vCPUs (AMD EPYC).", "CCSD(T) in a triple-zeta basis, and MP2 in a quadruple-zeta one, in the DFT code (17 atoms): 1,373 s on 16 vCPUs (AMD EPYC).", "CCSD(T) in a triple-zeta basis, and MP2 in a quadruple-zeta one, in the DFT code (4 atoms): 4 s on 4 vCPUs (AMD EPYC).", "PBE0-D3(BJ) single points of the two unrelaxed fragments, in the DFT code (17 atoms): 18 s on 4 vCPUs (AMD EPYC)."]}